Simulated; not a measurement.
{"formula": "Ti8Se3", "space_group": "C2/m", "property": "electric field gradients and quadrupole couplings", "method": {"name": "r²SCAN", "program": "dft", "known_error": "In our tests on 74 crystals, none a known magnet or with a U, 83 quadrupole couplings lay typically 10% from the measured ones, but small ones can be far off, and in four salts with nearly degenerate d orbitals Fe's Mössbauer splittings were mostly 1.6 to 3 times too large."}, "notes": ["The gradients are for atoms at rest. Vzz is the tensor's principal value of largest size. A coupling is the size of eQVzz/h, for the isotope's tabulated quadrupole moment Q (Stone, IAEA, INDC(NDS)-0833, 2021). A site's number counts its element's sites in the structure's order.", "The gradients are those of the magnetic state, whose order, uneven filling of the orbitals or slight distortion can give a site a gradient or an asymmetry that the structure's symmetry forbids. Where it makes a site's atoms differ, the largest is given. An NQR line leaves out the hyperfine field of that order, which would split it.", "The remaining notes are on the crystal's structure and ground state.", "r²SCAN can give a metal moments that are too large, or that the real one lacks, and can choose the wrong order."], "caution": "Some of these results are doubtful; see the notes after them.", "values": {"sites": {"Ti1": {"Vzz_1e21_V_per_m2": 2.98, "asymmetry": 0.2, "Vzz_axis": "towards a neighbouring Se", "isotope": "49Ti", "quadrupole_coupling_size_MHz": 17.8, "highest_NQR_line_MHz": 3.8}, "Ti2": {"Vzz_1e21_V_per_m2": 4.37, "asymmetry": 0.24, "Vzz_axis": "towards a neighbouring Se", "isotope": "49Ti", "quadrupole_coupling_size_MHz": 26.1, "highest_NQR_line_MHz": 5.56}, "Ti3": {"Vzz_1e21_V_per_m2": 1.82, "asymmetry": 0.73, "Vzz_axis": "at 81° to its shortest bond (to Se)", "isotope": "49Ti", "quadrupole_coupling_size_MHz": 10.9, "highest_NQR_line_MHz": 2.2}, "Ti4": {"Vzz_1e21_V_per_m2": -1.88, "asymmetry": 0.94, "Vzz_axis": "towards a neighbouring Se", "isotope": "49Ti", "quadrupole_coupling_size_MHz": 11.2, "highest_NQR_line_MHz": 2.17}, "Ti5": {"Vzz_1e21_V_per_m2": 1.86, "asymmetry": 0.57, "Vzz_axis": "at 55° to its shortest bond (to Se)", "isotope": "49Ti", "quadrupole_coupling_size_MHz": 11.1, "highest_NQR_line_MHz": 2.3}, "Ti6": {"Vzz_1e21_V_per_m2": 2.43, "asymmetry": 0.48, "Vzz_axis": "at 54° to its shortest bond (to Ti)", "isotope": "49Ti", "quadrupole_coupling_size_MHz": 14.5, "highest_NQR_line_MHz": 3.03}, "Ti7": {"Vzz_1e21_V_per_m2": 2.92, "asymmetry": 0.39, "Vzz_axis": "towards a neighbouring Se", "isotope": "49Ti", "quadrupole_coupling_size_MHz": 17.5, "highest_NQR_line_MHz": 3.68}, "Ti8": {"Vzz_1e21_V_per_m2": -4.87, "asymmetry": 0.18, "Vzz_axis": "towards a neighbouring Ti", "isotope": "49Ti", "quadrupole_coupling_size_MHz": 29.1, "highest_NQR_line_MHz": 6.22}, "Ti9": {"Vzz_1e21_V_per_m2": -2.75, "asymmetry": 0.33, "Vzz_axis": "along a", "isotope": "49Ti", "quadrupole_coupling_size_MHz": 16.4, "highest_NQR_line_MHz": 3.48}, "Ti10": {"Vzz_1e21_V_per_m2": -4.5, "asymmetry": 0.17, "Vzz_axis": "at 68° to its shortest bond (to Se)", "isotope": "49Ti", "quadrupole_coupling_size_MHz": 26.9, "highest_NQR_line_MHz": 5.74}, "Ti11": {"Vzz_1e21_V_per_m2": -2.36, "asymmetry": 0.95, "Vzz_axis": "along b", "isotope": "49Ti", "quadrupole_coupling_size_MHz": 14.1, "highest_NQR_line_MHz": 2.73}, "Ti12": {"Vzz_1e21_V_per_m2": -3.32, "asymmetry": 0.25, "Vzz_axis": "at 64° to its shortest bond (to Se)", "isotope": "49Ti", "quadrupole_coupling_size_MHz": 19.8, "highest_NQR_line_MHz": 4.22}, "Ti13": {"Vzz_1e21_V_per_m2": -3.55, "asymmetry": 0.16, "Vzz_axis": "at 79° to its shortest bond (to Se)", "isotope": "49Ti", "quadrupole_coupling_size_MHz": 21.2, "highest_NQR_line_MHz": 4.53}, "Ti14": {"Vzz_1e21_V_per_m2": -3.09, "asymmetry": 0.34, "Vzz_axis": "at 70° to its shortest bond (to Se)", "isotope": "49Ti", "quadrupole_coupling_size_MHz": 18.5, "highest_NQR_line_MHz": 3.91}, "Ti15": {"Vzz_1e21_V_per_m2": -3.73, "asymmetry": 0.29, "Vzz_axis": "at 67° to its shortest bond (to Se)", "isotope": "49Ti", "quadrupole_coupling_size_MHz": 22.3, "highest_NQR_line_MHz": 4.74}, "Ti16": {"Vzz_1e21_V_per_m2": -3.12, "asymmetry": 0.32, "Vzz_axis": "at 72° to its shortest bond (to Se)", "isotope": "49Ti", "quadrupole_coupling_size_MHz": 18.6, "highest_NQR_line_MHz": 3.95}, "Se1": {"Vzz_1e21_V_per_m2": -2.8, "asymmetry": 0.56}, "Se2": {"Vzz_1e21_V_per_m2": 4.25, "asymmetry": 0.14}, "Se3": {"Vzz_1e21_V_per_m2": -4.91, "asymmetry": 0.58}, "Se4": {"Vzz_1e21_V_per_m2": 4.21, "asymmetry": 0.2}, "Se5": {"Vzz_1e21_V_per_m2": 3.87, "asymmetry": 0.14}, "Se6": {"Vzz_1e21_V_per_m2": 2.65, "asymmetry": 0.37}}}, "structure": {"cell": {"a": 25.517, "b": 3.438, "c": 19.644, "beta": 122.16}, "sites": [["Ti", "4i", 0.0096, 0, 0.4166], ["Ti", "4i", 0.0122, 0, 0.9252], ["Ti", "4i", 0.0622, 0, 0.7871], ["Ti", "4i", 0.1508, 0, 0.6946], ["Ti", "4i", 0.1659, 0, 0.3471], ["Ti", "4i", 0.202, 0, 0.9637], ["Ti", "4i", 0.2379, 0, 0.5427], ["Ti", "4i", 0.2756, 0, 0.8953], ["Ti", "4i", 0.2911, 0, 0.3712], ["Ti", "4i", 0.3024, 0, 0.7449], ["Ti", "4i", 0.3312, 0, 0.1598], ["Ti", "4i", 0.3732, 0, 0.5674], ["Ti", "4i", 0.4036, 0, 0.0858], ["Ti", "4i", 0.4251, 0, 0.9325], ["Ti", "4i", 0.4344, 0, 0.4465], ["Ti", "4i", 0.4543, 0, 0.783], ["Se", "4i", 0.0541, 0, 0.3241], ["Se", "4i", 0.1076, 0, 0.1844], ["Se", "4i", 0.1304, 0, 0.5352], ["Se", "4i", 0.1332, 0, 0.0311], ["Se", "4i", 0.2583, 0, 0.2204], ["Se", "4i", 0.4289, 0, 0.3091]], "relaxed_in": "r²SCAN", "starting_structure": "a measured one from the Crystallography Open Database"}, "ground_state": {"method": "r²SCAN", "program": "dft", "energy_above_hull_meV_per_atom": 0, "magnetic_order": "antiferromagnetic"}, "notes_on_the_results": {"notes": ["At Se1, Se2, Se3, Se4, Se5 and Se6, a coarser mesh of k-points may change the gradient by up to a quarter, or by 0.04 × 10²¹ V/m² where it is small.", "Where the asymmetry is near 1, Vzz's sign and axis say little.", "The remaining notes are on the crystal's structure and ground state.", "In its magnetic order, a distortion shifts atoms by up to 0.01 Å, which is averaged out in the structure that is given."]}, "run_times": {"this_property": ["r²SCAN single point with electric field gradients, 2 runs (88 atoms, spin-polarised): 12 min (84 k-points) and 18 min (48 k-points) on 32 vCPUs (AMD EPYC)."]}}